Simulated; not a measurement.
{"series": "The ions of Ru(Me-amd)(CO)ₙ, in the gas", "what_changes": "the number of CO ligands, n", "about": "These values are gathered from the members' own records, and the series may have further members that aren't given here. A pair of members is compared in the methods that have both. The methods disagree on it if two put it in opposite orders, each by more than any stated margin, and it's otherwise too close to tell if one is within that margin. Signs are counted likewise. A percentage is null where the mean size is within the margin. Agreement between methods doesn't show that they're right.", "quantities": [{"quantity": "the vertical ionisation energy, in eV", "methods_and_checks": ["Single points in PySCF, in a triple-zeta basis with diffuse functions (quadruple zeta for CCSD(T)), on ωB97X-D3(BJ) structures, with a shared spin–orbit shift and, unless the value is vertical, zero-point energy. A member may never have been made. The check that follows covers only the members that are marked as within it. On 24 measured vertical ionisation energies of transition metals' compounds (d⁰ and d¹⁰ halides and oxides, metallocenes and two carbonyls), ωB97M-V is off by a mean of 0.22 eV (2.3%), which passes the limit of 5% that was set beforehand, as do its trends."], "members": [{"member": "Ru(Me-amd)", "note": "The lowest state of Ru(Me-amd)⁺ at the neutral's structure differs from the neutral's by more than one electron's orbital, so a spectrum's first strong band may be another's. The doublet of Ru(Me-amd) lies too close to its quartet to be sure of its spin.", "ωB97M-V": 6.29, "PBE0-D3(BJ)": 6.23, "r²SCAN-D4": 6.17, "B2GP-PLYP-D3(BJ)": 6.34, "CCSD(T)": 6.3}, {"member": "Ru(Me-amd)(CO)", "ωB97M-V": 6.79, "PBE0-D3(BJ)": 6.69, "r²SCAN-D4": 6.61, "B2GP-PLYP-D3(BJ)": 6.89}, {"member": "Ru(Me-amd)(CO)2", "ωB97M-V": 7.29, "PBE0-D3(BJ)": 7.21, "r²SCAN-D4": 7.15, "B2GP-PLYP-D3(BJ)": 7.53}], "agreement": {"margin": 0.05, "all methods": {"on_each_member's_sign": {"agree": 3, "disagree": 0}, "on_each_pair's_order": {"agree": 3, "disagree": 0}}, "PBE0-D3(BJ) against ωB97M-V": {"on_each_member's_sign": {"agree": 3, "disagree": 0}, "on_each_pair's_order": {"agree": 3, "disagree": 0}, "mean_difference": -0.08, "mean_absolute_difference_as_percent_of_the_mean_size": 1.2, "mean_absolute_difference_in_changes_between_members_as_percent_of_their_mean_size": 4.0}, "r²SCAN-D4 against ωB97M-V": {"on_each_member's_sign": {"agree": 3, "disagree": 0}, "on_each_pair's_order": {"agree": 3, "disagree": 0}, "mean_difference": -0.147, "mean_absolute_difference_as_percent_of_the_mean_size": 2.2, "mean_absolute_difference_in_changes_between_members_as_percent_of_their_mean_size": 6.0}, "B2GP-PLYP-D3(BJ) against ωB97M-V": {"on_each_member's_sign": {"agree": 3, "disagree": 0}, "on_each_pair's_order": {"agree": 3, "disagree": 0}, "mean_difference": 0.13, "mean_absolute_difference_as_percent_of_the_mean_size": 1.9, "mean_absolute_difference_in_changes_between_members_as_percent_of_their_mean_size": 19.0}}}, {"quantity": "the adiabatic ionisation energy, in eV", "methods_and_checks": ["Single points in PySCF, in a triple-zeta basis with diffuse functions (quadruple zeta for CCSD(T)), on ωB97X-D3(BJ) structures, with a shared spin–orbit shift and, unless the value is vertical, zero-point energy. A member may never have been made. Each ion has the lowest form that any start reached. Other isomers weren't searched for, and may lie lower. The check that follows covers only the members that are marked as within it. On 23 measured adiabatic ionisation energies of transition metals' compounds (small oxides, carbonyls, Cp compounds and three monofluorides), ωB97M-V is off by a mean of 0.22 eV (2.9%), which passes the limit of 5% that was set beforehand, as do its trends."], "members": [{"member": "Ru(Me-amd)", "note": "The doublet of Ru(Me-amd) lies too close to its quartet to be sure of its spin.", "ωB97M-V": 5.75, "PBE0-D3(BJ)": 5.6, "r²SCAN-D4": 5.57, "B2GP-PLYP-D3(BJ)": 5.71, "CCSD(T)": 5.73}, {"member": "Ru(Me-amd)(CO)", "ωB97M-V": 6.45, "PBE0-D3(BJ)": 6.42, "r²SCAN-D4": 6.41, "B2GP-PLYP-D3(BJ)": 6.57}, {"member": "Ru(Me-amd)(CO)2", "note": "The methods disagree on the spin of Ru(Me-amd)(CO)2⁺: the triplet is lower in PBE0-D3(BJ), by up to 0.02 eV. The relaxed Ru(Me-amd)(CO)2⁺ is taken as the singlet in every method.", "ωB97M-V": 7.03, "PBE0-D3(BJ)": 7.07, "r²SCAN-D4": 7.06, "B2GP-PLYP-D3(BJ)": 7.12}], "agreement": {"margin": 0.05, "all methods": {"on_each_member's_sign": {"agree": 3, "disagree": 0}, "on_each_pair's_order": {"agree": 3, "disagree": 0}}, "PBE0-D3(BJ) against ωB97M-V": {"on_each_member's_sign": {"agree": 3, "disagree": 0}, "on_each_pair's_order": {"agree": 3, "disagree": 0}, "mean_difference": -0.0467, "mean_absolute_difference_as_percent_of_the_mean_size": 1.1, "mean_absolute_difference_in_changes_between_members_as_percent_of_their_mean_size": 14.8}, "r²SCAN-D4 against ωB97M-V": {"on_each_member's_sign": {"agree": 3, "disagree": 0}, "on_each_pair's_order": {"agree": 3, "disagree": 0}, "mean_difference": -0.0633, "mean_absolute_difference_as_percent_of_the_mean_size": 1.3, "mean_absolute_difference_in_changes_between_members_as_percent_of_their_mean_size": 16.4}, "B2GP-PLYP-D3(BJ) against ωB97M-V": {"on_each_member's_sign": {"agree": 3, "disagree": 0}, "on_each_pair's_order": {"agree": 3, "disagree": 0}, "mean_difference": 0.0567, "mean_absolute_difference_as_percent_of_the_mean_size": 1.3, "mean_absolute_difference_in_changes_between_members_as_percent_of_their_mean_size": 12.5}}}, {"quantity": "the adiabatic electron affinity, in eV", "methods_and_checks": ["Single points in PySCF, in a triple-zeta basis with diffuse functions (quadruple zeta for CCSD(T)), on ωB97X-D3(BJ) structures, with a shared spin–orbit shift and, unless the value is vertical, zero-point energy. A member may never have been made. Each ion has the lowest form that any start reached. Other isomers weren't searched for, and may lie lower. The check that follows covers only the members that are marked as within it. On 36 measured adiabatic electron affinities of transition metals' compounds (mostly oxides and carbonyls, with only two halides), ωB97M-V is off by a mean of 0.20 eV (9.8%), which passes the limit of 12% that was set beforehand, as do its trends."], "members": [{"member": "Ru(Me-amd)", "note": "The doublet of Ru(Me-amd) lies too close to its quartet to be sure of its spin.", "ωB97M-V": 0.45, "PBE0-D3(BJ)": 0.58, "r²SCAN-D4": 0.72, "B2GP-PLYP-D3(BJ)": 0.54, "CCSD(T)": 0.69}, {"member": "Ru(Me-amd)(CO)", "ωB97M-V": 0.9, "PBE0-D3(BJ)": 0.95, "r²SCAN-D4": 1.12, "B2GP-PLYP-D3(BJ)": 1.16}, {"member": "Ru(Me-amd)(CO)2", "ωB97M-V": 1.51, "PBE0-D3(BJ)": 1.56, "r²SCAN-D4": 1.73, "B2GP-PLYP-D3(BJ)": 2.15}], "agreement": {"margin": 0.05, "all methods": {"on_each_member's_sign": {"agree": 3, "disagree": 0}, "on_each_pair's_order": {"agree": 3, "disagree": 0}}, "PBE0-D3(BJ) against ωB97M-V": {"on_each_member's_sign": {"agree": 3, "disagree": 0}, "on_each_pair's_order": {"agree": 3, "disagree": 0}, "mean_difference": 0.0767, "mean_absolute_difference_as_percent_of_the_mean_size": 8.0, "mean_absolute_difference_in_changes_between_members_as_percent_of_their_mean_size": 7.5}, "r²SCAN-D4 against ωB97M-V": {"on_each_member's_sign": {"agree": 3, "disagree": 0}, "on_each_pair's_order": {"agree": 3, "disagree": 0}, "mean_difference": 0.237, "mean_absolute_difference_as_percent_of_the_mean_size": 24.8, "mean_absolute_difference_in_changes_between_members_as_percent_of_their_mean_size": 4.7}, "B2GP-PLYP-D3(BJ) against ωB97M-V": {"on_each_member's_sign": {"agree": 3, "disagree": 0}, "on_each_pair's_order": {"agree": 3, "disagree": 0}, "mean_difference": 0.33, "mean_absolute_difference_as_percent_of_the_mean_size": 34.6, "mean_absolute_difference_in_changes_between_members_as_percent_of_their_mean_size": 51.9}}}, {"quantity": "the peak of the total cross section for ionisation by electrons, in Å²", "methods_and_checks": ["The binary-encounter-Bethe (BEB) model, on PySCF's Hartree–Fock orbitals with its threshold moved to DFT's ionisation energy, or on G₀W₀'s levels from ωB97X-D3(BJ). Both have core potentials beyond Ne. On 1 measured peak cross section of a transition metal's compound, BEB on Hartree–Fock's levels is off by 0.30 Å² (2.0%), but that is too few to judge."], "members": [{"member": "Ru(Me-amd)", "note": "The doublet of Ru(Me-amd) lies too close to its quartet to be sure of its spin.", "BEB on Hartree–Fock's levels": 21.5, "BEB on G₀W₀'s levels": 25.3}, {"member": "Ru(Me-amd)(CO)", "BEB on Hartree–Fock's levels": 22.8, "BEB on G₀W₀'s levels": 26.9}, {"member": "Ru(Me-amd)(CO)2", "BEB on Hartree–Fock's levels": 24.2, "BEB on G₀W₀'s levels": 28.5}], "agreement": {"BEB on G₀W₀'s levels against BEB on Hartree–Fock's levels": {"on_each_member's_sign": {"agree": 3, "disagree": 0}, "on_each_pair's_order": {"agree": 3, "disagree": 0}, "mean_difference": 4.07, "mean_absolute_difference_as_percent_of_the_mean_size": 17.8, "mean_absolute_difference_in_changes_between_members_as_percent_of_their_mean_size": 18.5}}}, {"quantity": "the mean static electronic polarisability, in Å³", "methods_and_checks": ["ωB97M-V without its VV10 term, in PySCF, with all electrons in x2c-TZVPPall and diffuse functions. The polarisability is the electronic part alone, from the dipole in small static fields. The check that follows covers only the members that are marked as within it. On 16 measured polarisabilities (of hydrides, halides, three metallocenes and OsO4), ωB97M-V is off by a mean of 0.31 Å³ (3.6%), which passes the limit of 6% that was set beforehand, as do its trends."], "members": [{"member": "Ru(Me-amd)", "note": "The doublet of Ru(Me-amd) lies too close to its quartet to be sure of its spin.", "ωB97M-V": 16.6}, {"member": "Ru(Me-amd)(CO)", "ωB97M-V": 18.1}, {"member": "Ru(Me-amd)(CO)2", "ωB97M-V": 19.7}]}]}